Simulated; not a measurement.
{"formula": "Cs2W(O2)4", "space_group": "P2_1/c", "property": "orbital make-up of the electronic states", "method": {"name": "r²SCAN, with Löwdin's projections of the states", "program": "our DFT code", "known_error": "In our tests on 61 crystals, our DFT code and VASP agreed within 0.05 eV on a centre and 1 point on a share nine times in ten, but another choice of orbitals often changes a share by 10 to 60% of itself, and typically moves a centre by 0.1 eV, or by 0.3 for an early metal's d and 0.7 for a metal's p."}, "notes": ["Our DFT code projects the states on free atoms' orbitals, made orthogonal by Löwdin's method, and our own script averages over energy, so counts and shares are approximate.", "A shell's centre is the mean energy of the middle 80% of its filled states, over all its element's atoms, and its marks are the means around their 10% and 90% points. Its count includes its share of the bonds, so a formally empty shell has one too.", "What a shell has below the lowest energy that is counted, as in the 2s bands of N, O and F, is left out, so its count can be short.", "Energies are from the valence-band top, and states are counted down to −12 eV, or −17 for Cs 5p. A shell may have gaps between its marks, so its centre is a mean and needn't be a level. Weight in a distant band can pull a mark far out, and the centre too.", "The shares of the highest filled and the lowest empty state are means over any states that are degenerate with them. Those within 0.3 eV can differ, since a flatter band nearby can outweigh that state.", "The rest of the states lies in shells that aren't named, such as most elements' outer s, or in no orbital, as between the atoms. Most metals' empty p shells aren't projected on, so their neighbours' counts and shares take in part of that weight.", "The empty d shell of Cs isn't projected on, so the other atoms' shares take in part of that weight.", "These states are calculated without spin–orbit coupling, which would split Cs 5p and W 5d.", "The remaining notes are on the crystal's structure and ground state.", "The gap in r²SCAN is typically 20 to 30% too narrow, by our tests."], "structure": {"cell": {"a": 7.147, "b": 8.995, "c": 13.963, "beta": 116.85}, "sites": [["Cs", "4e", 0.0132, 0.0218, 0.2682], ["Cs", "4e", 0.3444, 0.1892, 0.0912], ["W", "4e", 0.3169, 0.7192, 0.0848], ["O", "4e", 0.0867, 0.7023, 0.6116], ["O", "4e", 0.1435, 0.7365, 0.929], ["O", "4e", 0.2067, 0.5182, 0.077], ["O", "4e", 0.2699, 0.6276, 0.4748], ["O", "4e", 0.293, 0.635, 0.6826], ["O", "4e", 0.3619, 0.5572, 0.1877], ["O", "4e", 0.381, 0.2372, 0.847], ["O", "4e", 0.4398, 0.1462, 0.431]], "relaxed_in": "r²SCAN", "starting_structure": "a calculated one from the Materials Cloud three-dimensional crystals database, as copied in the data set Massive Atomic Diversity"}, "values": {"filled_shells": {"Cs 5p": {"electrons_per_atom": 6.0, "centre_eV": -6.72, "lower_mark_eV": -7.3, "upper_mark_eV": -5.3}, "W 5d": {"electrons_per_atom": 2.9, "centre_eV": -4.46, "lower_mark_eV": -6.6, "upper_mark_eV": -1.9}, "O 2p": {"electrons_per_atom": 4.4, "centre_eV": -3.53, "lower_mark_eV": -6.3, "upper_mark_eV": -0.2}}, "shares_within_0.3_eV_of_the_valence_band_top_percent": {"O 2p": 98, "W 5d": 1, "the rest": 2}, "shares_within_0.3_eV_of_the_conduction_band_bottom_percent": {"W 5d": 66, "O 2p": 28, "the rest": 6}, "shares_of_the_highest_filled_state_percent": {"O 2p": 97, "W 5d": 2, "the rest": 1}, "shares_of_the_lowest_empty_state_percent": {"W 5d": 65, "O 2p": 26, "the rest": 9}}, "ground_state": {"method": "r²SCAN", "program": "our DFT code", "energy_above_hull_meV_per_atom": 268, "magnetic_order": "none"}, "notes_on_the_results": {"notes": ["The highest energy at which Cs 5p holds most of the states is −6.58 eV, and the next band begins 0.20 eV above that."]}, "run_times": {"this_property": ["Our DFT code, r²SCAN single point with density of states (44 atoms, 36 k-points, 280-point k-mesh for the density of states): 3.5 min on 16 vCPUs (Intel Xeon)."]}}